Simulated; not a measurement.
{"formula": "ZrRuIr2", "space_group": "P4/mmm", "property": "Bader charges", "method": {"name": "r²SCAN, with Bader's analysis of the density", "program": "our DFT code", "known_error": "In our tests on over 100 crystals, our DFT code's and VASP's mean charges of an element differed by 0.01 e in the median, and by about 0.3 e at most, in perchlorates, where our DFT code's match a calculation with all the electrons."}, "notes": ["A Bader charge is not an oxidation state: in a salt it's usually smaller, and in an alloy it also counts how the atoms share the space.", "Our own script averages the atoms' charges, and gives any maximum of the density on a bond between two like atoms of a non-metal or metalloid to those atoms.", "Electrons between the atoms, as in an electride, count as an atom's unless the density has a maximum there.", "The values leave out spin–orbit coupling."], "values": {"mean_charges_e": {"Zr": 1.79, "Ru": -0.2, "Ir": -0.8}, "mean_basin_volumes_Å3": {"Zr": 11.1, "Ru": 15.1, "Ir": 17.7}}, "structure": {"cell": {"a": 3.953, "c": 3.942}, "sites": [["Zr", "1a", 0, 0, 0], ["Ru", "1c", 0.5, 0.5, 0], ["Ir", "2e", 0, 0.5, 0.5]], "relaxed_in": "r²SCAN", "starting_structure": "a calculated one from the Alexandria database"}, "ground_state": {"method": "r²SCAN", "program": "our DFT code", "energy_above_hull_meV_per_atom": 50, "magnetic_order": "none"}, "run_times": {"this_property": ["Our DFT code, r²SCAN single point with Bader charges (4 atoms, 3,528 k-points): 13 s on 4 vCPUs (AMD EPYC)."]}}